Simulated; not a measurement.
{"formula": "Sr2Pd2Al3", "space_group": "C2/m", "property": "electric field gradients and quadrupole couplings", "method": {"name": "r²SCAN", "program": "our DFT code", "known_error": "In our tests on 74 crystals, 83 quadrupole couplings of various elements lay typically 10% from the measured ones, and within 25% four times in five, though small ones can be far off."}, "notes": ["The gradients are for atoms at rest. Vzz is the tensor's principal value of largest size. A coupling is the size of eQVzz/h, for the isotope's tabulated quadrupole moment Q (Stone, IAEA, INDC(NDS)-0833, 2021). A site's number counts its element's sites in the structure's order.", "The gradient at Pd is what is left of large parts that cancel. In our repeats of gradients over 0.3 × 10²¹ V/m² that passed our other checks, our DFT code's and VASP's sizes differed by over a quarter at 3 of 36 sites of Pd and 12 of 55 of Pt."], "caution": "Some of these results are doubtful; see the notes after them.", "structure": {"cell": {"a": 11.438, "b": 4.211, "c": 7.643, "beta": 120.85}, "sites": [["Sr", "4i", 0.3652, 0, 0.2366], ["Pd", "4i", 0.3743, 0, 0.7938], ["Al", "2a", 0, 0, 0], ["Al", "4i", 0.1597, 0, 0.4319]], "relaxed_in": "r²SCAN", "starting_structure": "a calculated one from the Alexandria database"}, "values": {"sites": {"Sr": {"Vzz_1e21_V_per_m2": -9.53, "asymmetry": 0.6, "isotope": "87Sr", "quadrupole_coupling_size_MHz": 70.3, "highest_NQR_line_MHz": 11.4}, "Pd": {"Vzz_1e21_V_per_m2": 8.79, "asymmetry": 0.64, "isotope": "105Pd", "quadrupole_coupling_size_MHz": 140, "highest_NQR_line_MHz": 39.4}, "Al1": {"Vzz_1e21_V_per_m2": 3.72, "asymmetry": 0.88, "Vzz_axis": "at 88° to its shortest bond (to Pd)", "isotope": "27Al", "quadrupole_coupling_size_MHz": 13.2, "highest_NQR_line_MHz": 3.55}, "Al2": {"Vzz_1e21_V_per_m2": 2.32, "asymmetry": 0.3, "Vzz_axis": "at 76° to its shortest bond (to Pd)", "isotope": "27Al", "quadrupole_coupling_size_MHz": 8.23, "highest_NQR_line_MHz": 2.43}}}, "ground_state": {"method": "r²SCAN", "program": "our DFT code", "energy_above_hull_meV_per_atom": 8, "magnetic_order": "none"}, "notes_on_the_results": {"notes": ["By Löwdin's projections, Al1's p orbital along the axis of Vzz holds 0.69 electrons, and the two across it 0.82 each on average; Al2's p orbital along the axis of Vzz holds 0.73 electrons, and the two across it 0.77 each on average. These counts move charge from anions to cations, so they compare only between sites with like neighbours, and to about 0.03 electron. In our tests an imbalance of under 0.2 electron followed the gradient poorly.", "At Sr and Pd, a coarser mesh of k-points may change the gradient by up to a quarter, or by 0.04 × 10²¹ V/m² where it is small.", "Where the asymmetry is near 1, Vzz's sign and axis say little."]}, "run_times": {"this_property": ["Our DFT code, r²SCAN single point with electric field gradients, 2 runs (7 atoms): 11 s (1,344 k-points) and 16 s (2,673 k-points) on 16 vCPUs (AMD EPYC).", "Our DFT code, r²SCAN single point (7 atoms, 648 k-points): 8 s on 16 vCPUs (AMD EPYC).", "Together these used 9.3 vCPU-minutes."]}}